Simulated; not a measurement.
{"formula": "Ca3Ga4O9", "space_group": "Cmm2", "property": "surface energy and band edges", "of": {"face": "(0 1 0)", "terminations": ["2 O, with CaGa2O2 at 0.14 Å beneath it as cut", "Ca3Ga2O5, with 2 O at 1.43 Å beneath it as cut"]}, "method": {"name": "r²SCAN on a slab", "program": "dft"}, "notes": ["The cut breaks 14.4 Ca–O (2.34 to 2.84 Å) and 5.3 Ga–O (1.83 to 1.87 Å) bonds per nm², for the two new faces together.", "The slab's two sides differ, so its energy and stress are their means, and any pair of numbers is in the order of the terminations.", "The slab is bare and stoichiometric. A learned potential (PET-OMat) chose its cut.", "The remaining notes are on the crystal's structure and ground state.", "The gap in r²SCAN is typically 20 to 30% too narrow, by our tests."], "caution": "Some of these results are doubtful; see the notes after them.", "structure": {"cell": {"a": 14.347, "b": 16.776, "c": 5.308}, "sites": [["Ca", "2a", 0, 0, 0], ["Ca", "4d", 0.2401, 0, 0.0519], ["Ca", "4e", 0, 0.4022, 0.0957], ["Ca", "8f", 0.1295, 0.2097, 0.0382], ["Ga", "4d", 0.3878, 0, 0.612], ["Ga", "4e", 0, 0.2624, 0.5321], ["Ga", "8f", 0.1088, 0.0941, 0.5149], ["Ga", "8f", 0.2005, 0.3346, 0.565], ["O", "2b", 0, 0.5, 0.7801], ["O", "4c", 0.25, 0.25, 0.7611], ["O", "4d", 0.1021, 0, 0.343], ["O", "4d", 0.3914, 0, 0.2727], ["O", "4e", 0, 0.1543, 0.4039], ["O", "4e", 0, 0.2718, 0.8691], ["O", "8f", 0.1006, 0.3048, 0.3646], ["O", "8f", 0.1133, 0.0899, 0.8506], ["O", "8f", 0.1697, 0.4149, 0.7782], ["O", "8f", 0.207, 0.1393, 0.3413]], "relaxed_in": "r²SCAN", "starting_structure": "a measured one from the Crystallography Open Database", "slab": {"atoms": 144, "thickness_A": 25.2, "surface_cell": {"a": 5.31, "b": 14.35, "gamma": 90.0}}}, "values": {"mean_surface_energy_J_per_m2": null, "ionisation_energy_eV": null, "electron_affinity_eV": null}, "ground_state": {"method": "r²SCAN", "program": "dft", "energy_above_hull_meV_per_atom": 0, "magnetic_order": "none"}, "notes_on_the_results": {"notes": ["As cut, the slab has an electric field inside, from a polar cut or from charge that passes between its sides, and it wasn't relaxed. Another termination of this face needn't have one. Such a field tilts a slab's levels, and makes its energy depend on its thickness. So its figures are unreliable, and none is given as a value."], "on_the_method": {"known_error": "None applies, since it gives no value."}}, "run_times": {"this_property": ["The learned potential PET-OMat, first guess at the structure, which DFT may not use (48 atoms): 12 s on 4 vCPUs (AMD EPYC).", "The learned potential PET-OMat, screening and relaxations of candidate slabs, 5 runs: from 2.0 min (at most 128 atoms, 1 face) to 13 min (at most 200 atoms, 8 faces) on 16 vCPUs, summing to 26 min.", "r²SCAN single point, 5 runs (cell with vacuum): from 9.7 min (240 atoms, 4 k-points) to 68 min (240 atoms, 20 k-points) on 32 vCPUs, summing to 2.9 h.", "r²SCAN single point, 15 runs: from 23 s (48 atoms, 28 k-points) to 19 min (144 atoms, 8 k-points, cell with vacuum) on 16 vCPUs, summing to 70 min.", "r²SCAN single point, 2 runs (48 atoms, 24 k-points): 39 to 40 s each on 4 vCPUs (AMD EPYC).", "r²SCAN relaxation in a fixed cell, 4 runs (cell with vacuum): from 4.7 min (96 atoms, 4 k-points, 7 steps) to 2.6 h (144 atoms, 8 k-points, 17 steps) on 16 vCPUs, summing to 4.4 h.", "r²SCAN single point with band energies, 2 runs (cell with vacuum): 27 min (144 atoms, 8 k-points, bands at 22 k-points) and 34 min (192 atoms, 4 k-points, bands at 12 k-points) on 16 vCPUs (AMD EPYC).", "r²SCAN single point with band energies (48 atoms, 12 k-points, bands at 1 k-point): 27 s on 4 vCPUs (AMD EPYC).", "HSE06 single point with band energies (48 atoms, 12 k-points, bands at 1 k-point): 2.5 min on 32 vCPUs (AMD EPYC).", "HSE06 single point (96 atoms, 4 k-points, cell with vacuum): 75 min on 32 vCPUs (AMD EPYC).", "Together these used 247 vCPU-hours.", "These runs were for 7 cuts of its faces together."]}}